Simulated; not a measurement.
{"series": "Core levels of the products of the adsorption of the disubstituted silanes, SiH2X2, on bare Cu(111)", "what_changes": "the group X", "about": "These values are gathered from the members' own records, and the series may have further members that aren't given here. A pair of members is compared in the methods that have both. The methods disagree on it if two put it in opposite orders, each by more than any stated margin, and it's otherwise too close to tell if one is within that margin. Signs are counted likewise. A percentage is null where the mean size is within the margin. Agreement between methods doesn't show that they're right.", "quantities": [{"quantity": "Si 2p3/2 binding energy from the Fermi level, in eV", "methods_and_checks": ["Plane-wave PAW DFT in VASP 6.6.1, as the difference of total energies with and without a core hole, corrected on a surface for the hole's periodic images. Each functional takes the same structure, which r²SCAN+rVV10 in our DFT code relaxed, mostly from a learned potential's proposal. Each element's binding energies are tied to one measured line, so the functionals' agreement on their size shows little, and it's their changes between members that test them. The runs have a frozen core, and on our test molecules r²SCAN's 2p shifts of Al, Si, P and S were on average 6 to 7% larger than all-electron PySCF's, by up to 0.6 eV, and some metals' were off by as large a share or more. A small shift whose initial- and final-state parts nearly cancel can be off by a larger one. A member with unlike atoms of an element gives the sort that its note names. Unless the quantity names an element, that atom can be of another element from one member to the next, as the one that binds comes first. Outside metals each face has its own zero, its vacuum level, so a change of binding energy between faces includes that of their potentials, and spectra wouldn't show it as it stands. Members can differ in their site and coverage, and their own records have the known errors."], "members": [{"member": "SiH2Br2", "note": "2p3/2 of Si in BrH2Si, bonded to 2 H and Br, and to 3 Cu of the surface; its sort is unchecked against measurements", "r²SCAN": 100.25, "RPBE": 100.26, "PBEsol": 100.28}, {"member": "SiH2I2", "note": "2p3/2 of Si in H2ISi, bonded to 2 H and I, and to 3 Cu of the surface; its sort is unchecked against measurements", "r²SCAN": 99.89, "RPBE": 99.93, "PBEsol": 99.98}], "agreement": {"margin": 0.1, "all methods": {"on_each_member's_sign": {"agree": 2, "disagree": 0}, "on_each_pair's_order": {"agree": 1, "disagree": 0}}, "RPBE against r²SCAN": {"on_each_member's_sign": {"agree": 2, "disagree": 0}, "on_each_pair's_order": {"agree": 1, "disagree": 0}, "mean_difference": 0.025, "mean_absolute_difference_as_percent_of_the_mean_size": 0.0, "mean_absolute_difference_in_changes_between_members_as_percent_of_their_mean_size": 8.3}, "PBEsol against r²SCAN": {"on_each_member's_sign": {"agree": 2, "disagree": 0}, "on_each_pair's_order": {"agree": 1, "disagree": 0}, "mean_difference": 0.06, "mean_absolute_difference_as_percent_of_the_mean_size": 0.1, "mean_absolute_difference_in_changes_between_members_as_percent_of_their_mean_size": 16.7}}}, {"quantity": "shift of the named atom's line from the free molecule's, in eV", "methods_and_checks": ["Plane-wave PAW DFT in VASP 6.6.1, as the difference of total energies with and without a core hole, corrected on a surface for the hole's periodic images. Each functional takes the same structure, which r²SCAN+rVV10 in our DFT code relaxed, mostly from a learned potential's proposal. Each element's binding energies are tied to one measured line, so the functionals' agreement on their size shows little, and it's their changes between members that test them. The runs have a frozen core, and on our test molecules r²SCAN's 2p shifts of Al, Si, P and S were on average 6 to 7% larger than all-electron PySCF's, by up to 0.6 eV, and some metals' were off by as large a share or more. A small shift whose initial- and final-state parts nearly cancel can be off by a larger one. A member with unlike atoms of an element gives the sort that its note names. Unless the quantity names an element, that atom can be of another element from one member to the next, as the one that binds comes first. Outside metals each face has its own zero, its vacuum level, so a change of binding energy between faces includes that of their potentials, and spectra wouldn't show it as it stands. Members can differ in their site and coverage, and their own records have the known errors."], "members": [{"member": "SiH2Br2", "note": "2p3/2 of Si in BrH2Si, bonded to 2 H and Br, and to 3 Cu of the surface; counted from free SiH2Br2's Si bonded to 2 H and 2 Br; its sort is unchecked against measurements", "r²SCAN": -3.44, "RPBE": -3.49, "PBEsol": -3.24}, {"member": "SiH2I2", "note": "2p3/2 of Si in H2ISi, bonded to 2 H and I, and to 3 Cu of the surface; counted from free SiH2I2's Si bonded to 2 H and 2 I; its sort is unchecked against measurements", "r²SCAN": -3.28, "RPBE": -3.3, "PBEsol": -3.06}], "agreement": {"margin": 0.1, "all methods": {"on_each_member's_sign": {"agree": 2, "disagree": 0}, "on_each_pair's_order": {"agree": 1, "disagree": 0}}, "RPBE against r²SCAN": {"on_each_member's_sign": {"agree": 2, "disagree": 0}, "on_each_pair's_order": {"agree": 1, "disagree": 0}, "mean_difference": -0.035, "mean_absolute_difference_as_percent_of_the_mean_size": 1.0, "mean_absolute_difference_in_changes_between_members_as_percent_of_their_mean_size": 18.8}, "PBEsol against r²SCAN": {"on_each_member's_sign": {"agree": 2, "disagree": 0}, "on_each_pair's_order": {"agree": 1, "disagree": 0}, "mean_difference": 0.21, "mean_absolute_difference_as_percent_of_the_mean_size": 6.2, "mean_absolute_difference_in_changes_between_members_as_percent_of_their_mean_size": 12.5}}}, {"quantity": "shift from the substrate's own line, of a surface atom that the species has changed, in eV", "methods_and_checks": ["Plane-wave PAW DFT in VASP 6.6.1, as the difference of total energies with and without a core hole, corrected on a surface for the hole's periodic images. Each functional takes the same structure, which r²SCAN+rVV10 in our DFT code relaxed, mostly from a learned potential's proposal. Each element's binding energies are tied to one measured line, so the functionals' agreement on their size shows little, and it's their changes between members that test them. The runs have a frozen core, and on our test molecules r²SCAN's 2p shifts of Al, Si, P and S were on average 6 to 7% larger than all-electron PySCF's, by up to 0.6 eV, and some metals' were off by as large a share or more. A small shift whose initial- and final-state parts nearly cancel can be off by a larger one. A member with unlike atoms of an element gives the sort that its note names. Unless the quantity names an element, that atom can be of another element from one member to the next, as the one that binds comes first. Outside metals each face has its own zero, its vacuum level, so a change of binding energy between faces includes that of their potentials, and spectra wouldn't show it as it stands. Members can differ in their site and coverage, and their own records have the known errors."], "members": [{"member": "SiH2Br2", "note": "2p3/2 of surface Cu bonded to 9 Cu, and to Si of the species; its sort is unchecked against measurements", "r²SCAN": 0.27, "RPBE": 0.26, "PBEsol": 0.26}, {"member": "SiH2I2", "note": "2p3/2 of surface Cu bonded to 9 Cu, and to Si of the species; its sort is unchecked against measurements", "r²SCAN": 0.01, "RPBE": 0.0, "PBEsol": 0.0}], "agreement": {"margin": 0.1, "all methods": {"on_each_member's_sign": {"agree": 1, "disagree": 0, "too_close_to_tell": 1}, "on_each_pair's_order": {"agree": 1, "disagree": 0}}, "RPBE against r²SCAN": {"on_each_member's_sign": {"agree": 1, "disagree": 0, "too_close_to_tell": 1}, "on_each_pair's_order": {"agree": 1, "disagree": 0}, "mean_difference": -0.01, "mean_absolute_difference_as_percent_of_the_mean_size": 7.1, "mean_absolute_difference_in_changes_between_members_as_percent_of_their_mean_size": 0.0}, "PBEsol against r²SCAN": {"on_each_member's_sign": {"agree": 1, "disagree": 0, "too_close_to_tell": 1}, "on_each_pair's_order": {"agree": 1, "disagree": 0}, "mean_difference": -0.01, "mean_absolute_difference_as_percent_of_the_mean_size": 7.1, "mean_absolute_difference_in_changes_between_members_as_percent_of_their_mean_size": 0.0}}}]}